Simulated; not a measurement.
{"formula": "CsHoZnTe3", "space_group": "Cmcm", "property": "the band gap in LAK, TASK, mTASK or HLE17, semilocal stand-ins for a hybrid", "method": {"name": "a meta-GGA made for gaps, starting from the crystal as relaxed in r²SCAN+rVV10", "program": "VASP 6.6.1", "settings": {"functional": "mTASK"}, "run_in": "mTASK", "in_general": "Each meta-GGA is self-consistent on the ground state's structure and magnetic order, without spin–orbit coupling. Against measured gaps, our mean signed errors for s–p semiconductors and for insulators over 4.5 eV were: TASK +0.1 and −0.5 eV, mTASK +0.4 and +0.5, LAK −0.2 and −2.4, HLE17 −0.3 and −1.7, and r²SCAN −0.6 and −2.5. All were low for oxides with empty d shells, and TASK averaged −0.7 in oxides and fluorides. VASP gives the levels, and our own scripts find the band edges. Any check in GPAW calls Libxc through a wrapper of our own for LAK and HLE17, and makes some of its PAW files afresh.", "caveats": ["Our PAW files hold the 4f electrons of Ho in the core, as those of a trivalent ion, so its 4f moments and levels are left out unless a method treats that shell by name."]}, "structure": {"cell": {"a": 4.364, "b": 16.744, "c": 11.568}, "sites": [["Cs", "4c", 0, 0.2554, 0.25], ["Ho", "4a", 0, 0, 0], ["Zn", "4c", 0, 0.5402, 0.25], ["Te", "4c", 0, 0.9419, 0.25], ["Te", "8f", 0, 0.3775, 0.5562]], "relaxed_in": "r²SCAN+rVV10", "starting_structure": "a measured one from the Crystallography Open Database"}, "values": {"band_gap_in_mTASK_in_eV": 2.63, "excess_of_the_least_direct_gap_over_the_band_gap_in_mTASK_in_eV": 0}, "notes_on_the_results": {"notes": ["Band gap in mTASK, by VASP, on the structure that r²SCAN+rVV10 gave: 2.63 eV, direct, at Γ.", "Band gap in r²SCAN+rVV10 itself, by our DFT code in the ground state: 1.70 eV, direct, at Γ."]}, "run_times": {"this_calculation": ["VASP, mTASK ground state and band-edge search (12 atoms, 24 k-points): 4.1 min on 16 vCPUs (AMD EPYC)."]}}